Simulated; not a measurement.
{"formula": "MgTe", "space_group": "F-43m", "property": "relaxed structure and formation energy", "method": {"name": "r²SCAN+rVV10", "program": "dft", "known_error": "On compounds with a large volume per atom in our tests, it missed measured formation enthalpies by 0.06 eV per atom and volumes by 1.7% on average. Its competing phases and elements may have used any of our builds. Put on one zero, their energies agreed within 0.13 meV per atom in nine of ten, but about one magnetic run in fifty ended in another state."}, "notes": ["A learned potential took the relaxation's first steps, and DFT finished it. No distortion of lower symmetry was looked for, except any that an order of spins or orbitals brings, so the crystal may be unstable against one.", "The values with spin–orbit coupling rest on a further run, with no atom moved. All the others leave it out.", "The hull is built from a list of measured and predicted phases of these elements, in the same method. Most of those were relaxed by a learned potential and then loosely by DFT, which in a few left the potential's cell as it was.", "The formation energy is relative to hcp Mg and trigonal Te.", "The relaxed crystal is itself among the listed phases, one from the Materials Project.", "The gap in r²SCAN+rVV10 is typically 20 to 30% too narrow, by our tests.", "With spin–orbit coupling a gap in r²SCAN+rVV10 is usually too narrow, so it needn't be nearer the real one than the gap without."], "structure": {"cell": {"a": 6.441}, "sites": [["Mg", "4a", 0, 0, 0], ["Te", "4c", 0.25, 0.25, 0.25]], "relaxed_in": "r²SCAN+rVV10", "before_relaxation": {"source": "a calculated one from the Open Quantum Materials Database", "space_group": "F-43m", "cell": {"a": 6.503}, "sites": [["Mg", "4a", 0, 0, 0], ["Te", "4c", 0.25, 0.25, 0.25]]}}, "values": {"formation_energy_eV_per_atom": -1.029, "energy_above_hull_meV_per_atom": 0, "cohesive_energy_eV_per_atom": 3.19, "band_gap_eV": 3.1, "gap_is_direct": true, "least_direct_gap_eV": 3.1, "density_g_per_cm3": 3.78, "volume_Å3_per_atom": 33.41, "magnetic_order": "none", "formation_energy_with_spin_orbit_eV_per_atom": -1.019, "band_gap_with_spin_orbit_eV": 2.84, "least_direct_gap_with_spin_orbit_eV": 2.84, "dimensions_of_bonding": 3, "is_polar": false, "nearest_neighbours_Å": {"Mg–Te": 2.79}, "neighbours": {"Mg": "4 Te at 2.79 Å [MgTe₄ tetrahedron]", "Te": "4 Mg at 2.79 Å"}, "lowest_mixture_of_other_formulas": [{"formula": "MgTe2", "space_group": "Pa-3", "share_of_atoms": 0.75, "formation_energy_eV_per_atom": -0.716, "structure_is_from": "the Materials Project"}, {"formula": "Mg", "share_of_atoms": 0.25}], "energy_above_that_mixture_meV_per_atom": -492}, "measured": ["Measured: band gap 3.6 eV.", "Measured: band gap 3.5 eV (quoted in the Experimental column of Table 1).", "Measured: band gap 3.4 eV (zincblende, direct, low temperature).", "Measured: band gap 3.67 eV (2 K).", "Measured on MgTe (phase not stated): cohesive energy 571 kJ/mol, or 2.96 eV per atom (heats of formation).", "Measured on MgTe (phase not stated): cohesive energy 2.86 eV per atom (heats of formation).", "Measured on MgTe (phase not stated): cohesive energy 571 kJ/mol (heats of formation).", "Measured on MgTe (wurtzite, P63mc): density 3.85 g/cm³.", "Measured on MgTe (phase not stated): formation enthalpy -50 kcal/mol, or -1.08 eV/atom (298 K).", "Measured on MgTe (wurtzite (B4), P63mc): formation enthalpy -208 kJ/mol (298 K).", "Measured on MgTe (P63mc): formation enthalpy -208 kJ/mol (powder, tabulated experimental enthalpy).", "Measured on MgTe (P63mc): volume 32.42 Å³/atom (diffraction).", "Measured on MgTe (P63mc): volume 33.00 Å³/atom (diffraction)."], "notes_on_the_results": {"notes": ["Through its 4 Te, Mg shares corners with 12 Mg (Mg–Te–Mg 109°).", "Another structure of this formula, a measured one (COD 1538744) in space group P6_3mc, is level with the crystal, and has nearly the same volume.", "No moments survive from a start with parallel spins.", "The band gap is direct, at Γ."]}, "run_times": {"relaxation_and_ground_state": ["r²SCAN+rVV10 single point, 3 runs (2 atoms): from 2 s (5×5×5 k-mesh) to 6 s (8×8×8 k-mesh) on 4 vCPUs, summing to 12 s.", "r²SCAN+rVV10 relaxation (2 atoms, 5×5×5 k-mesh, 4 steps): 3 s on 4 vCPUs (Intel Xeon 6975P-C).", "r²SCAN+rVV10 single point with band energies, 2 runs (2 atoms, 5×5×5 k-mesh): 2 s (bands at 47 k-points) and 2 s (bands at 11 k-points) on 4 vCPUs (AMD EPYC).", "r²SCAN+rVV10+SOC single point with band energies, 2 runs (2 atoms, 5×5×5 k-mesh): 3 s (bands at 8 k-points) and 3 s (with a search for the band edges over many further k-points) on 4 vCPUs (AMD EPYC).", "Together these used 1.7 vCPU-minutes."]}}